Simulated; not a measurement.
{"formula": "ZrNiIn", "space_group": "P-62m", "property": "Bader charges", "method": {"name": "r²SCAN, with Bader's analysis of the density", "program": "our DFT code", "known_error": "In our tests on over 100 crystals, our DFT code's and VASP's mean charges of an element differed by 0.01 e in the median, and by about 0.3 e at most, in perchlorates, where our DFT code's match a calculation with all the electrons."}, "notes": ["Sites are numbered by element in the order of the structure's list, and are given only where an element's atoms differ by 0.05 e or more.", "A Bader charge is not an oxidation state: in a salt it's usually smaller, and in an alloy it also counts how the atoms share the space.", "Our own script averages the atoms' charges, and gives any maximum of the density on a bond between two like atoms of a non-metal or metalloid to those atoms.", "Electrons between the atoms, as in an electride, count as an atom's unless the density has a maximum there."], "structure": {"cell": {"a": 7.199, "c": 3.541}, "sites": [["Zr", "3f", 0.4032, 0, 0], ["Ni", "1a", 0, 0, 0], ["Ni", "2d", "1/3", "2/3", 0.5], ["In", "3g", 0.7377, 0, 0.5]], "relaxed_in": "r²SCAN", "starting_structure": "a calculated one from the Alexandria database"}, "values": {"mean_charges_e": {"Zr": 1.5, "Ni": -1.18, "In": -0.32}, "charges_of_unlike_sites_e": {"Ni1": -0.92, "Ni2": -1.31}, "mean_basin_volumes_Å3": {"Zr": 15.1, "Ni": 17.6, "In": 20.3}}, "ground_state": {"method": "r²SCAN", "program": "our DFT code", "energy_above_hull_meV_per_atom": 12, "magnetic_order": "none"}, "notes_on_the_results": {"notes": ["The remaining notes are on the crystal's structure and ground state.", "The crystal lies 12 meV per atom above another structure of this formula, one from Alexandria in space group Pmma."]}, "run_times": {"this_property": ["Our DFT code, r²SCAN single point with Bader charges (9 atoms, 686 k-points): 32 s on 4 vCPUs (AMD EPYC)."]}}